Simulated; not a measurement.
{"formula": "LiPSe2", "space_group": "Cc", "property": "orbital make-up of the electronic states", "method": {"name": "r²SCAN, with Löwdin's projections of the states", "program": "our DFT code", "known_error": "In our tests on 61 crystals, our DFT code and VASP agreed within 0.05 eV on a centre and 1 point on a share nine times in ten, but another choice of orbitals often changes a share by 10 to 60% of itself, and typically moves a centre by 0.1 eV, or by 0.3 for an early metal's d and 0.7 for a metal's p."}, "notes": ["Our DFT code projects the states on free atoms' orbitals, made orthogonal by Löwdin's method, and our own script averages over energy, so counts and shares are approximate.", "A shell's centre is the mean energy of the middle 80% of its filled states, over all its element's atoms, and its marks are the means around their 10% and 90% points. Its count includes its share of the bonds, so a formally empty shell has one too.", "Energies are from the valence-band top, and states are counted down to −17 eV. A shell may have gaps between its marks, so its centre is a mean and needn't be a level. Weight in a distant band can pull a mark far out, and the centre too.", "The shares of the highest filled and the lowest empty state are means over any states that are degenerate with them. Those within 0.3 eV can differ, since a flatter band nearby can outweigh that state.", "The rest of the states lies in shells that aren't named, such as most elements' outer s, or in no orbital, as between the atoms. Most metals' empty p shells aren't projected on, so their neighbours' counts and shares take in part of that weight.", "These states are calculated without spin–orbit coupling, which would split Se 4p.", "The remaining notes are on the crystal's structure and ground state.", "The gap in r²SCAN is typically 20 to 30% too narrow, by our tests."], "structure": {"cell": {"a": 12.273, "b": 5.597, "c": 5.513, "beta": 112.18}, "sites": [["Li", "4a", 0, 0.2253, 0], ["P", "4a", 0.2099, 0.2935, 0.6586], ["Se", "4a", 0.0152, 0.2671, 0.518], ["Se", "4a", 0.2534, 0.3043, 0.2802]], "relaxed_in": "r²SCAN", "starting_structure": "a calculated one, made by putting other elements into a structure from the Materials Project or the Crystallography Open Database and relaxing it with the learned potential PET-OMat"}, "values": {"filled_shells": {"P 3p": {"electrons_per_atom": 3.0, "centre_eV": null, "lower_mark_eV": null, "upper_mark_eV": -1.2}, "Se 4p": {"electrons_per_atom": 4.5, "centre_eV": -2.64, "lower_mark_eV": -6.3, "upper_mark_eV": -0.6}}, "shares_within_0.3_eV_of_the_valence_band_top_percent": {"Se 4p": 72, "P 3p": 16, "the rest": 12}, "shares_within_0.3_eV_of_the_conduction_band_bottom_percent": {"P 3p": 46, "Se 4p": 38, "the rest": 17}, "shares_of_the_highest_filled_state_percent": {"Se 4p": 70, "P 3p": 15, "the rest": 14}, "shares_of_the_lowest_empty_state_percent": {"P 3p": 47, "Se 4p": 36, "the rest": 17}}, "ground_state": {"method": "r²SCAN", "program": "our DFT code", "energy_above_hull_meV_per_atom": 71, "magnetic_order": "none"}, "notes_on_the_results": {"notes": ["Part of P 3p lies far down, among the s bands, which pull its lower mark down to −11.6 eV, and can pull its centre too, which comes out at −4.38 eV, so neither is given as a value."]}, "run_times": {"this_property": ["Our DFT code, r²SCAN single point with density of states (8 atoms, 5×5×5 k-mesh, 11×11×11 k-mesh for the density of states): 30 s on 16 vCPUs (Intel Xeon)."]}}